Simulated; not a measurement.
{"formula": "BeS", "space_group": "F-43m", "property": "relaxed structure and ground state", "method": {"name": "optB86b-vdW", "program": "VASP 6.6.1", "in_general": "The crystal is relaxed with density functional theory in VASP, a plane-wave PAW code, using optB86b-vdW, a nonlocal van der Waals functional, with spin. DFT starts from a learned potential's guess (PET-MAD or PET-OMat) where that lies near the starting structure, and from the starting structure too where the guess goes far. A few collinear magnetic orders are tried wherever a moment survives, and the relaxation keeps the starting symmetry unless such an order lowers it. All this is at 0 K, for perfectly ordered crystals, without zero-point energy, spin–orbit coupling or a Hubbard U. VASP gives the energies, forces and stresses, and our own optimiser moves the atoms and the cell, with the stress corrected for the finite cutoff."}, "values": {"volume_Å3_per_atom": 14.36, "density_g_per_cm3": 2.38, "formation_energy_eV_per_atom": -1.172, "band_gap_eV": 3.14, "least_direct_gap_eV": 5.64, "magnetic_order": "none"}, "structure": {"cell": {"a": 4.861}, "sites": [["Be", "4a", 0, 0, 0], ["S", "4c", 0.25, 0.25, 0.25]], "relaxed_in": "optB86b-vdW", "starting_structure": "a measured one from the Crystallography Open Database", "before_relaxation": {"space_group": "F-43m", "cell": {"a": 4.85}, "sites": [["Be", "4a", 0, 0, 0], ["S", "4c", 0.25, 0.25, 0.25]]}}, "measured": ["Measured at an unlisted temperature: a = 4.850 Å (Wyckoff, Crystal Structures, volume 1, 1963; COD 9008836). That cell is probably in the old kX units, and so may be 0.2% too short. The relaxed volume is 0.7% larger."], "notes_on_the_results": {"notes": ["Relaxed BeS: space group F-43m, 2 atoms in the primitive cell, 14.36 Å³ per atom, 2.38 g/cm³", "Neighbours: Be has 4 S at 2.10 Å [BeS₄ tetrahedron]. S has 4 Be at 2.10 Å. The shortest Be–Be distance is 3.44 Å.", "Formation energy: −1.172 eV per atom, from hcp Be (space group P6_3/mmc) and orthorhombic S₈ (space group Fddd).", "Magnetism: no moments survive from a start with parallel spins.", "Band gap (optB86b-vdW): 3.14 eV, indirect, from Γ to X. The least direct gap is 5.64 eV, at a point near k = (0.1, 0.05, 0.01). Here k is in the reciprocal axes of the conventional cell."]}, "run_times": {"this_calculation": ["VASP, optB86b-vdW single point, 2 runs (2 atoms): 7 s (9×9×9 k-mesh) and 8 s (6×6×6 k-mesh, spin-polarised, light settings) on 16 vCPUs.", "The learned potential PET-OMat, finite-difference Hessian to precondition DFT's relaxation (2 atoms): 11 s on 4 vCPUs (Intel Xeon).", "VASP, optB86b-vdW relaxation (2 atoms, 6×6×6 k-mesh, 2 steps): 8 s on 16 vCPUs (AMD EPYC).", "VASP, optB86b-vdW single point with band energies (2 atoms, 7×7×7 k-mesh, bands at 168 k-points): 17 s on 16 vCPUs (Intel Xeon).", "Together these used 11 vCPU-minutes."]}}